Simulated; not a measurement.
{"series": "Core levels after a step on hydroxylated β-Ga₂O₃(010), with 5.8 terminal OH and 5.8 bridging OH per nm²: GaL₃ binds at O–H and loses L as HL", "what_changes": "the ligand L", "about": "These values are gathered from the members' own records, and the series may have further members that aren't given here. A pair of members is compared in the methods that have both. The methods disagree on it if two put it in opposite orders, each by more than any stated margin, and it's otherwise too close to tell if one is within that margin. Signs are counted likewise. A percentage is null where the mean size is within the margin. Agreement between methods doesn't show that they're right.", "quantities": [{"quantity": "Ga 2p3/2 binding energy from the clean face's vacuum level, in eV", "methods_and_checks": ["Plane-wave PAW DFT in VASP 6.6.1, as the difference of total energies with and without a core hole, corrected on a surface for the hole's periodic images. Each functional takes the same structure, which r²SCAN+rVV10 in our DFT code relaxed, mostly from a learned potential's proposal. Each element's binding energies are tied to one measured line, so the functionals' agreement on their size shows little, and it's their changes between members that test them. The runs have a frozen core, and on our test molecules r²SCAN's 2p shifts of Al, Si, P and S were on average 6 to 7% larger than all-electron PySCF's, by up to 0.6 eV, and some metals' were off by as large a share or more. A small shift whose initial- and final-state parts nearly cancel can be off by a larger one. A member with unlike atoms of an element gives the sort that its note names. Unless the quantity names an element, that atom can be of another element from one member to the next, as the one that binds comes first. Outside metals each face has its own zero, its vacuum level, so a change of binding energy between faces includes that of their potentials, and spectra wouldn't show it as it stands. Members can differ in their site and coverage, and their own records have the known errors."], "members": [{"member": "Et", "note": "2p3/2 of Ga in C4H10Ga, bonded to 2 C, and to 2 O of the surface; its sort is unchecked against measurements", "r²SCAN": 1122.01, "HSE06": 1122.09, "PBEsol": 1121.82}, {"member": "Me", "note": "2p3/2 of Ga in C2H6Ga, bonded to 2 C, and to 2 O of the surface; its sort is unchecked against measurements", "r²SCAN": 1122.22, "HSE06": 1122.29, "PBEsol": 1122.03}], "agreement": {"margin": 0.1, "all methods": {"on_each_member's_sign": {"agree": 2, "disagree": 0}, "on_each_pair's_order": {"agree": 1, "disagree": 0}}, "HSE06 against r²SCAN": {"on_each_member's_sign": {"agree": 2, "disagree": 0}, "on_each_pair's_order": {"agree": 1, "disagree": 0}, "mean_difference": 0.075, "mean_absolute_difference_as_percent_of_the_mean_size": 0.0, "mean_absolute_difference_in_changes_between_members_as_percent_of_their_mean_size": 4.8}, "PBEsol against r²SCAN": {"on_each_member's_sign": {"agree": 2, "disagree": 0}, "on_each_pair's_order": {"agree": 1, "disagree": 0}, "mean_difference": -0.19, "mean_absolute_difference_as_percent_of_the_mean_size": 0.0, "mean_absolute_difference_in_changes_between_members_as_percent_of_their_mean_size": 0.0}}}, {"quantity": "C 1s binding energy from the clean face's vacuum level, in eV", "methods_and_checks": ["Plane-wave PAW DFT in VASP 6.6.1, as the difference of total energies with and without a core hole, corrected on a surface for the hole's periodic images. Each functional takes the same structure, which r²SCAN+rVV10 in our DFT code relaxed, mostly from a learned potential's proposal. Each element's binding energies are tied to one measured line, so the functionals' agreement on their size shows little, and it's their changes between members that test them. The runs have a frozen core, and on our test molecules r²SCAN's 2p shifts of Al, Si, P and S were on average 6 to 7% larger than all-electron PySCF's, by up to 0.6 eV, and some metals' were off by as large a share or more. A small shift whose initial- and final-state parts nearly cancel can be off by a larger one. A member with unlike atoms of an element gives the sort that its note names. Unless the quantity names an element, that atom can be of another element from one member to the next, as the one that binds comes first. Outside metals each face has its own zero, its vacuum level, so a change of binding energy between faces includes that of their potentials, and spectra wouldn't show it as it stands. Members can differ in their site and coverage, and their own records have the known errors."], "members": [{"member": "Et", "note": "1s of C in C4H10Ga, bonded to 2 H, C and Ga; the mean of 1 at 288.47 and 1 at 289.02 in r²SCAN; its sort is unchecked against measurements", "r²SCAN": 288.74, "HSE06": 288.8, "PBEsol": 288.8}, {"member": "Me", "note": "1s of C in C2H6Ga, bonded to 3 H and Ga; its sort is unchecked against measurements", "r²SCAN": 288.49, "HSE06": 288.54, "PBEsol": 288.5}], "agreement": {"margin": 0.1, "all methods": {"on_each_member's_sign": {"agree": 2, "disagree": 0}, "on_each_pair's_order": {"agree": 1, "disagree": 0}}, "HSE06 against r²SCAN": {"on_each_member's_sign": {"agree": 2, "disagree": 0}, "on_each_pair's_order": {"agree": 1, "disagree": 0}, "mean_difference": 0.055, "mean_absolute_difference_as_percent_of_the_mean_size": 0.0, "mean_absolute_difference_in_changes_between_members_as_percent_of_their_mean_size": 4.0}, "PBEsol against r²SCAN": {"on_each_member's_sign": {"agree": 2, "disagree": 0}, "on_each_pair's_order": {"agree": 1, "disagree": 0}, "mean_difference": 0.035, "mean_absolute_difference_as_percent_of_the_mean_size": 0.0, "mean_absolute_difference_in_changes_between_members_as_percent_of_their_mean_size": 20.0}}}, {"quantity": "shift from the substrate's own line, of a surface atom that the species has changed, in eV", "methods_and_checks": ["Plane-wave PAW DFT in VASP 6.6.1, as the difference of total energies with and without a core hole, corrected on a surface for the hole's periodic images. Each functional takes the same structure, which r²SCAN+rVV10 in our DFT code relaxed, mostly from a learned potential's proposal. Each element's binding energies are tied to one measured line, so the functionals' agreement on their size shows little, and it's their changes between members that test them. The runs have a frozen core, and on our test molecules r²SCAN's 2p shifts of Al, Si, P and S were on average 6 to 7% larger than all-electron PySCF's, by up to 0.6 eV, and some metals' were off by as large a share or more. A small shift whose initial- and final-state parts nearly cancel can be off by a larger one. A member with unlike atoms of an element gives the sort that its note names. Unless the quantity names an element, that atom can be of another element from one member to the next, as the one that binds comes first. Outside metals each face has its own zero, its vacuum level, so a change of binding energy between faces includes that of their potentials, and spectra wouldn't show it as it stands. Members can differ in their site and coverage, and their own records have the known errors."], "members": [{"member": "Et", "note": "1s of surface O bonded to 2 Ga, and to Ga of the species; its sort is unchecked against measurements", "r²SCAN": 0.17, "HSE06": 0.17, "PBEsol": 0.17}, {"member": "Me", "note": "1s of surface O bonded to 2 Ga, and to Ga of the species; its sort is unchecked against measurements", "r²SCAN": 0.22, "HSE06": 0.22, "PBEsol": 0.23}], "agreement": {"margin": 0.1, "all methods": {"on_each_member's_sign": {"agree": 2, "disagree": 0}, "on_each_pair's_order": {"agree": 0, "disagree": 0, "too_close_to_tell": 1}}, "HSE06 against r²SCAN": {"on_each_member's_sign": {"agree": 2, "disagree": 0}, "on_each_pair's_order": {"agree": 0, "disagree": 0, "too_close_to_tell": 1}, "mean_difference": 0.0, "mean_absolute_difference_as_percent_of_the_mean_size": 0.0, "mean_absolute_difference_in_changes_between_members_as_percent_of_their_mean_size": null}, "PBEsol against r²SCAN": {"on_each_member's_sign": {"agree": 2, "disagree": 0}, "on_each_pair's_order": {"agree": 0, "disagree": 0, "too_close_to_tell": 1}, "mean_difference": 0.005, "mean_absolute_difference_as_percent_of_the_mean_size": 2.6, "mean_absolute_difference_in_changes_between_members_as_percent_of_their_mean_size": null}}}]}